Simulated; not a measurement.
{"formula": "Nb2Rh3Pt", "space_group": "Cmmm", "property": "plasma frequency and Fermi velocity", "method": {"name": "r²SCAN", "program": "The DFT code and BoltzTraP2 26.3.1", "known_error": "In our tests on 28 metals, its plasma frequencies missed the measured ones by 13% in the median and were mostly too high, most of all in the magnets Fe and FeSn, at 1.7 and 2.6 times the measured."}, "notes": ["BoltzTraP2 interpolated the bands from 2508 irreducible k-points. The sums over the Fermi surface are at 300 K, without spin–orbit coupling. The plasma frequency is Drude's, unscreened. All electrons are taken to have one mean free path λ, which isn't calculated. Correlations that make electrons heavier are left out."], "values": {"plasma_frequency_eV": 4.04, "rms_fermi_velocity_1e5_m_per_s": 3.58, "resistivity_times_mean_free_path_1e-16_ohm_m2": 12.0, "lowest_plasma_frequency_eV": 3.62, "highest_plasma_frequency_eV": 4.65, "resistivity_times_mean_free_path_along_best_axis_1e-16_ohm_m2": 9.22, "resistivity_times_mean_free_path_along_worst_axis_1e-16_ohm_m2": 14.5}, "structure": {"cell": {"a": 3.946, "b": 12.05, "c": 3.823}, "sites": [["Nb", "4i", 0, 0.3413, 0], ["Rh", "2c", 0.5, 0, 0.5], ["Rh", "4j", 0, 0.1673, 0.5], ["Pt", "2a", 0, 0, 0]], "relaxed_in": "r²SCAN", "starting_structure": "a calculated one from the Alexandria database"}, "ground_state": {"method": "r²SCAN", "program": "dft", "energy_above_hull_meV_per_atom": 50, "magnetic_order": "none"}, "notes_on_the_results": {"notes": ["The plasma frequency is 4.65 eV along a, 3.77 along c and 3.62 along b, with a root mean square of 4.04. On their own k-mesh, these sums have 0.74 states per eV and atom at the Fermi level.", "The resistivity times λ is 9.22 × 10⁻¹⁶ Ω m² along a, 13.9 along c and 14.5 along b, with a harmonic mean of 12.0."]}, "run_times": {"this_property": ["r²SCAN single point with band energies, 4 runs (6 atoms, 480 k-points): from 14 s (bands at 149 k-points) to 22 s (bands at 320 k-points) on 4 vCPUs (AMD EPYC), summing to 75 s.", "r²SCAN single point with band energies, 4 runs (6 atoms, 480 k-points): from 8 s (bands at 375 k-points) to 14 s (bands at 1,254 k-points) on 16 vCPUs (AMD EPYC), summing to 49 s.", "BoltzTraP2, band interpolation and Boltzmann transport, 4 runs (6 atoms, 6 bands): from 6 s (149 irreducible k-points) to 44 s (2,508 irreducible k-points) on 4 vCPUs (AMD EPYC), summing to 65 s.", "Together these used 22 vCPU-minutes."]}}